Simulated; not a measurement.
{"formula": "MgVPd2", "space_group": "P4/mmm", "property": "magnetic ground state among collinear orders", "method": {"name": "r²SCAN", "program": "dft", "known_error": "On metals of V to Ni other than oxides and halides in our tests, it told rightly whether a magnet has a net moment or is an antiferromagnet in 82 of 96, made strong magnets' net moments 14% too large on average, and gave moments to 13 of 22 that have no magnetic order. Its competing phases and elements may have used any of our builds. Put on one zero, their energies agreed within 0.13 meV per atom in nine of ten, but about one magnetic run in fifty ended in another state."}, "notes": ["The moments are spins alone, and a site's is that within a sphere whose radius is about 0.4 of its atom's shortest bond.", "Plain r²SCAN's moments in the antiferromagnetic metals that we tested were about right where the measured ones are large, but 1 to 2 μB too high where those are about 2 μB or less. Plain r²SCAN also gives moments, small or large, to many metals that have no magnetic order."], "caution": "Some of these results are doubtful; see the notes after them.", "structure": {"cell": {"a": 2.87, "c": 7.357}, "sites": [["Mg", "1a", 0, 0, 0], ["V", "1b", 0, 0, 0.5], ["Pd", "2h", 0.5, 0.5, 0.2535]], "relaxed_in": "r²SCAN", "starting_structure": "a calculated one from the Alexandria database"}, "values": {"magnetic_order": "antiferromagnetic", "kind_of_order_is_decided_in_this_method": true, "net_moment_μB_per_formula_unit": 0.0, "site_moments_μB": {"V": [1.99, -1.99]}, "list_of_orders": [{"order": "the ground state's order (spins opposed in half of the V–V pairs at 2.91 Å, all at 4.11 Å and all at 7.18 Å)", "energy_meV_per_magnetic_atom": -92}, {"order": "spins opposed in half of the V–V pairs at 2.91 Å, all at 4.11 Å and none at 7.18 Å", "energy_meV_per_magnetic_atom": -64}, {"order": "spins opposed in half of the V–V pairs at 2.91 Å, half at 4.11 Å and none at 7.18 Å", "energy_meV_per_magnetic_atom": -41}, {"order": "spins opposed in all of the V–V pairs at 2.91 Å, none at 4.11 Å and all at 7.18 Å", "energy_meV_per_magnetic_atom": -27}, {"order": "parallel spins", "energy_meV_per_magnetic_atom": 0}]}, "ground_state": {"method": "r²SCAN", "program": "dft", "energy_above_hull_meV_per_atom": 48}, "notes_on_the_results": {"notes": ["By their coarse meshes of k-points, the list's energies can be several meV off.", "Spins are opposed in half of the V–V pairs at 2.87 Å and in all at 4.06 Å. The spins form alternating (101) layers, 2.7 Å apart.", "This is the lowest state found from nine collinear starts. The list's distances and energies, per V, are from rougher runs with fewer k-points, on the structure relaxed from parallel spins. With the two compared states relaxed and with the full k-points, this state lies 110 meV per V below parallel spins. The list leaves out further states, from −25 up."]}}